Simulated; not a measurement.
{"formula": "K2Al(SO4)F3", "space_group": "Pbcn", "property": "band gap", "method": {"name": "HSE06, without phonons or spin–orbit coupling, but for the values that name the coupling", "program": "dft"}, "structure": {"cell": {"a": 10.84, "b": 8.343, "c": 6.842}, "sites": [["K", "8d", 0.1971, 0.3214, 0.1989], ["Al", "4a", 0, 0, 0], ["S", "4c", 0, 0.69, 0.25], ["O", "8d", 0.0538, 0.2033, 0.5938], ["O", "8d", 0.1004, 0.405, 0.8309], ["F", "4c", 0, 0.0852, 0.25], ["F", "8d", 0.1565, 0.0543, 0.9764]], "relaxed_in": "r²SCAN", "starting_structure": "a measured one from the Crystallography Open Database"}, "values": {"band_gap_eV": 7.96, "gap_type": "direct", "valence_top_at": "Γ", "conduction_bottom_at": "Γ", "least_direct_gap_eV": 7.96, "band_gap_with_spin_orbit_eV": 7.96}, "ground_state": {"method": "r²SCAN", "program": "dft", "energy_above_hull_meV_per_atom": 0, "band_gap_eV": 6.83, "magnetic_order": "none"}, "notes_on_the_results": {"notes": ["Spin–orbit coupling doesn't change the gap in r²SCAN on this structure, and so is taken not to change HSE06's."], "on_the_method": {"known_error": "In our tests on 19 crystals other than halides to which it gave over 6 eV, HSE06 missed the measured gap, mostly an edge of absorption, by 0.65 eV on average, and was usually too narrow."}}, "run_times": {"this_property": ["HSE06 single point with band energies (44 atoms, 12 k-points, bands at 6 k-points): 36 s on 16 vCPUs (AMD EPYC).", "r²SCAN+SOC single point with band energies (44 atoms, 24 k-points, with a search for the band edges over many further k-points): 40 s on 16 vCPUs (AMD EPYC).", "Together these used 20 vCPU-minutes.", "Of these, the runs added for a study of the band edges with spin–orbit coupling (methods run: r²SCAN+SOC) used 11 vCPU-minutes.", "A calculation may also rest on runs that weren't added for it."]}}